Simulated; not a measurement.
{"material": "amorphous SiO₂/largely crystalline HfO₂ with an oxide layer of V", "family": "dipole layers between amorphous silica and largely crystalline hafnia", "design": {"dopant": "V", "codopant": null, "share": 50}, "added_cations_1e14_per_cm2": {"V": 7.26}, "method": "Learned potentials made this structure. NEP89 quenched the two films, and PET-MAD relaxed them, and then, with every mass set to 25 u, melted the middle of the stack at 5000 K, held it at 3200 K for 4.5 ps, cooled it to 1400 K in 9 ps and then to 100 K, and relaxed it. r²SCAN at 500 eV (PAW, Γ point, dipole correction) then relaxed it for up to 12 steps, towards 0.12 eV/Å. Atoms tagged 0 stayed where the potentials put them, and those tagged 2 moved as one body. The undoped stacks' and crystalline oxides' values were calculated beforehand in the DFT code, with the same PAW files. A threshold shift is the vacuum step of a blank, which is the same stack with a layer of HfO₂, less this stack's.", "check_against_measurements": "This method missed its check: for six elements, differences between mean shifts were 0.32 V off, where 0.25 was allowed and predicting no change gives 0.44. That supports a large change's direction, and not its size. The other quantities are unchecked. No measured shift was compared for V.", "limits": "There is no silicon channel, gate metal or fixed charge, and the layer was put at the interface by hand. The potentials have no explicit long-range electrostatics. PET-MAD's energies favour large dipoles more than r²SCAN's do, so it probably exaggerates differences between layers. The slab's free faces can set its gap. The melt's height is fixed by an assumed volume for each oxide, which the added thickness mostly repeats.", "note": "This is one small glass. Its step scatters from glass to glass by 0.6 to 1.2 V, depending on the layer, so only the mean of many is a prediction. A state's shares are as the DFT code divides it among the atoms, and another division would give other shares.", "zero_of_the_shifts": "The blank only adds HfO₂ to HfO₂, which should shift nothing, yet its vacuum step lies 0.26 ± 0.05 V from that of the stack with no layer, for an unknown cause. So the zero of these shifts is unsure by about that much, and those from the blank were mostly more negative than the measured ones.", "threshold_shift_of_all_cells_V": {"mean": -0.254, "standard_error": 0.067, "cells": 125, "mean_from_the_stack_with_no_layer": 0.003}, "r2SCAN": {"vacuum_step_hafnia_less_silica_eV": -1.345, "slab_gap_eV": 1.695, "highest_filled_state_shares": {"O": 0.94, "Si": 0.0, "Hf": 0.06, "V": 0.0}, "lowest_empty_state_shares": {"O": 0.24, "Si": 0.0, "Hf": 0.01, "V": 0.75}, "threshold_shift_V": 0.243, "largest_force_left_eV_per_angstrom": 0.563, "dopants": {"V": {"effective_coordination_number": 3.69, "oxygen_bond_angstrom": 1.717, "share_of_its_oxygens_on_Si": 0.21, "share_of_its_oxygens_on_Hf": 0.46}}, "Si_O_Si_bridges": 43, "oxygens_on_one_Si": 10, "O_O_bonds": 0}, "structure_from_the_learned_potentials": {"cell_angstrom": [10.5, 10.5, 30.0], "elements": "O Si O Si O O Si Si O Si O Si O O O O Si O O O O Si Si O O O Si O O O O O Si O O O O Si O O O O Si O O Si Si Si O O O Si O O Si O O O O O O Si Si O O O O O Si Si Si Si O O O O O Hf O Hf O Hf O O O O Hf O O O Hf O O O Hf Hf O O O O O Hf O O O Hf O O O O O Hf Hf Hf Hf Hf Hf O O Hf O O O O Hf Hf O Hf O O Hf O Hf O O O O Hf Hf Hf O O O O V O O O O O O V O O O O O O O V V V O O O O V V O O V O", "tags": "1100011110000011101010000110011010101000100101000000110010011111111111001212111211112212122112111112212212221221121221222122121222221111221212111111111111111111111111111111", "positions_angstrom": [[5.648, 9.685, 12.306], [7.232, 3.7, 10.788], [5.775, 4.204, 5.53], [0.482, 7.724, 6.174], [7.397, 4.171, 7.54], [2.676, 3.707, 9.988], [5.396, 9.126, 10.854], [6.539, 9.835, 13.62], [6.941, 6.424, 14.346], [7.151, 4.893, 6.094], [1.87, 5.605, 8.409], [2.647, 4.184, 8.42], [4.549, 8.046, 6.432], [10.038, 4.964, 7.405], [6.882, 2.638, 9.616], [6.614, 5.166, 10.425], [6.396, 6.621, 9.787], [0.224, 9.252, 5.629], [7.733, 7.548, 9.532], [6.677, 8.81, 7.544], [6.827, 3.148, 12.229], [1.114, 0.074, 6.082], [10.056, 5.0, 5.774], [2.691, 8.866, 8.335], [0.391, 0.531, 7.45], [0.669, 4.562, 11.658], [2.192, 4.049, 11.491], [0.072, 7.45, 7.749], [1.223, 1.496, 5.301], [10.111, 6.037, 9.871], [10.448, 0.139, 12.186], [8.544, 4.627, 5.27], [2.458, 9.59, 9.764], [0.797, 4.043, 5.294], [2.185, 2.806, 12.573], [3.434, 2.932, 5.585], [6.536, 9.85, 9.903], [5.918, 7.465, 7.063], [4.088, 4.281, 7.684], [10.306, 6.548, 5.292], [1.736, 7.283, 13.424], [8.363, 1.619, 7.635], [0.286, 5.98, 8.43], [8.848, 3.893, 10.756], [2.669, 10.062, 6.135], [5.526, 7.188, 14.833], [9.507, 0.617, 8.258], [7.537, 9.067, 8.89], [5.611, 6.534, 8.355], [2.092, 7.518, 6.122], [8.942, 9.605, 8.362], [4.738, 3.371, 6.488], [8.969, 1.405, 13.938], [9.884, 0.935, 9.809], [7.131, 2.637, 8.025], [1.788, 3.089, 7.547], [9.021, 6.029, 12.318], [5.706, 2.26, 7.258], [6.842, 6.506, 6.126], [4.268, 6.661, 13.915], [3.866, 9.449, 10.51], [9.491, 10.457, 13.491], [2.861, 6.04, 13.441], [5.522, 7.506, 10.825], [3.098, 5.308, 12.016], [0.997, 9.052, 10.353], [5.94, 8.727, 14.628], [1.975, 0.655, 10.112], [0.502, 0.121, 10.676], [9.776, 5.133, 11.146], [1.808, 2.898, 5.91], [3.081, 8.616, 6.769], [3.938, 3.199, 19.221], [2.117, 9.051, 24.726], [4.663, 2.037, 16.904], [5.618, 9.049, 24.722], [9.19, 2.598, 20.733], [0.527, 6.752, 20.389], [10.143, 8.104, 19.251], [3.868, 2.652, 24.289], [1.883, 2.828, 20.508], [5.72, 4.233, 19.432], [3.978, 0.469, 19.058], [5.838, 4.347, 17.344], [3.87, 4.121, 22.898], [7.37, 4.12, 22.907], [3.358, 6.836, 17.433], [2.126, 6.608, 24.671], [1.642, 2.879, 17.807], [0.367, 4.124, 22.91], [7.367, 2.647, 24.293], [9.025, 5.102, 17.122], [5.602, 0.207, 21.019], [9.117, 6.607, 24.678], [3.712, 7.05, 20.624], [0.388, 1.521, 20.641], [5.732, 2.76, 20.845], [3.987, 8.204, 18.801], [7.32, 2.151, 16.176], [2.121, 3.8, 24.718], [7.372, 1.395, 22.707], [5.578, 9.452, 19.387], [3.876, 6.65, 22.712], [0.36, 1.398, 22.712], [7.205, 0.492, 18.92], [5.62, 5.239, 23.195], [0.365, 9.37, 22.913], [7.371, 6.648, 22.716], [9.112, 0.025, 20.9], [3.866, 9.37, 22.906], [9.116, 3.799, 24.726], [7.246, 2.515, 14.076], [2.286, 4.405, 19.199], [3.869, 7.901, 24.299], [3.727, 1.712, 20.658], [0.367, 7.903, 24.306], [9.118, 5.24, 23.202], [2.025, 7.967, 20.896], [5.619, 1.356, 24.658], [7.368, 7.9, 24.303], [3.867, 1.395, 22.707], [2.14, 0.411, 21.131], [7.37, 9.367, 22.908], [5.619, 6.606, 24.672], [9.084, 9.669, 19.041], [0.366, 2.652, 24.296], [5.504, 8.051, 20.838], [5.619, 10.483, 23.189], [0.37, 6.65, 22.721], [9.116, 9.051, 24.73], [2.116, 10.487, 23.195], [5.615, 3.798, 24.719], [7.314, 6.812, 20.613], [7.43, 8.44, 19.28], [1.746, 6.334, 18.59], [9.146, 6.174, 21.128], [2.116, 1.36, 24.663], [9.116, 10.487, 23.196], [7.421, 1.684, 20.62], [2.121, 5.24, 23.196], [10.48, 4.676, 19.291], [9.114, 1.357, 24.669], [2.053, 4.895, 14.331], [5.701, 5.506, 21.057], [4.748, 3.761, 16.261], [4.113, 5.667, 19.05], [7.55, 5.345, 19.251], [1.764, 7.747, 16.038], [8.877, 0.113, 17.148], [8.595, 4.306, 14.331], [2.222, 5.393, 21.005], [8.976, 4.333, 18.497], [0.02, 9.479, 14.448], [0.777, 2.28, 15.384], [4.983, 9.888, 17.035], [5.053, 6.997, 16.336], [6.281, 0.822, 14.129], [8.14, 9.532, 13.316], [2.179, 0.493, 16.802], [3.908, 0.581, 17.32], [0.825, 1.64, 17.186], [8.559, 5.897, 14.009], [5.623, 3.811, 14.815], [3.335, 2.614, 14.94], [9.563, 2.594, 17.604], [9.866, 6.795, 14.851], [8.068, 1.61, 17.511], [1.954, 3.105, 14.339], [0.318, 0.679, 18.728], [3.39, 4.823, 16.668], [0.738, 7.893, 14.737], [7.445, 2.933, 18.809]]}, "structure_after_r2SCAN": {"cell_angstrom": [10.5, 10.5, 30.0], "elements": "O Si O Si O O Si Si O Si O Si O O O O Si O O O O Si Si O O O Si O O O O O Si O O O O Si O O O O Si O O Si Si Si O O O Si O O Si O O O O O O Si Si O O O O O Si Si Si Si O O O O O Hf O Hf O Hf O O O O Hf O O O Hf O O O Hf Hf O O O O O Hf O O O Hf O O O O O Hf Hf Hf Hf Hf Hf O O Hf O O O O Hf Hf O Hf O O Hf O Hf O O O O Hf Hf Hf O O O O V O O O O O O V O O O O O O O V V V O O O O V V O O V O", "tags": "1100011110000011101010000110011010101000100101000000110010011111111111001212111211112212122112111112212212221221121221222122121222221111221212111111111111111111111111111111", "positions_angstrom": [[5.707, 9.951, 12.282], [7.338, 3.764, 10.814], [5.775, 4.204, 5.53], [0.482, 7.724, 6.174], [7.397, 4.171, 7.54], [2.803, 3.774, 9.995], [5.466, 9.262, 10.871], [6.831, 10.112, 13.439], [7.211, 6.441, 14.12], [7.151, 4.893, 6.094], [1.87, 5.605, 8.409], [2.647, 4.184, 8.42], [4.549, 8.046, 6.432], [10.038, 4.964, 7.405], [6.922, 2.704, 9.641], [6.647, 5.221, 10.487], [6.388, 6.659, 9.81], [0.224, 9.252, 5.629], [7.74, 7.553, 9.524], [6.677, 8.81, 7.544], [7.112, 3.278, 12.335], [1.114, 0.074, 6.082], [10.056, 5.0, 5.774], [2.691, 8.866, 8.335], [0.391, 0.531, 7.45], [0.811, 4.42, 11.652], [2.396, 4.147, 11.514], [0.072, 7.45, 7.749], [1.223, 1.496, 5.301], [10.244, 6.069, 9.912], [10.78, 0.564, 12.086], [8.544, 4.627, 5.27], [2.546, 9.688, 9.714], [0.797, 4.043, 5.294], [2.649, 2.965, 12.614], [3.434, 2.932, 5.585], [6.616, 9.921, 9.899], [5.918, 7.465, 7.063], [4.088, 4.281, 7.684], [10.306, 6.548, 5.292], [2.016, 7.257, 13.635], [8.363, 1.619, 7.635], [0.286, 5.98, 8.43], [8.948, 3.952, 10.661], [2.669, 10.062, 6.135], [5.938, 7.38, 14.591], [9.507, 0.617, 8.258], [7.537, 9.067, 8.89], [5.611, 6.534, 8.355], [2.092, 7.518, 6.122], [8.942, 9.605, 8.362], [4.738, 3.371, 6.488], [9.355, 1.672, 13.919], [9.924, 0.992, 9.774], [7.131, 2.637, 8.025], [1.788, 3.089, 7.547], [9.323, 6.036, 12.309], [5.706, 2.26, 7.258], [6.842, 6.506, 6.126], [4.64, 6.944, 13.716], [3.96, 9.594, 10.447], [9.771, 10.757, 13.306], [3.238, 6.161, 13.491], [5.573, 7.632, 10.842], [3.186, 5.491, 12.01], [1.121, 9.216, 10.414], [6.496, 8.868, 14.417], [2.082, 0.775, 9.876], [0.659, 0.312, 10.574], [9.959, 5.088, 11.136], [1.808, 2.898, 5.91], [3.081, 8.616, 6.769], [5.293, 3.584, 19.472], [3.555, 9.461, 25.016], [5.566, 2.411, 17.035], [7.056, 9.459, 25.012], [10.571, 3.03, 20.973], [2.007, 7.229, 20.771], [11.569, 8.577, 19.686], [5.306, 3.062, 24.578], [3.253, 3.2, 20.717], [7.1, 4.594, 19.698], [5.449, 0.815, 19.274], [7.061, 4.738, 17.567], [5.308, 4.531, 23.187], [8.808, 4.53, 23.196], [4.752, 7.184, 17.913], [3.564, 7.018, 24.96], [2.842, 3.143, 17.996], [1.805, 4.534, 23.199], [8.805, 3.057, 24.582], [10.303, 5.395, 17.302], [7.017, 0.62, 21.341], [10.555, 7.017, 24.967], [5.198, 7.415, 20.982], [1.755, 1.921, 20.925], [7.12, 3.151, 21.112], [5.509, 8.599, 19.12], [8.315, 2.269, 16.38], [3.559, 4.21, 25.008], [8.81, 1.805, 22.996], [7.03, 9.834, 19.799], [5.314, 7.059, 23.001], [1.798, 1.808, 23.001], [8.543, 0.845, 19.205], [7.058, 5.648, 23.484], [1.803, 9.78, 23.202], [8.808, 7.058, 23.005], [10.464, 0.444, 21.199], [5.304, 9.779, 23.195], [10.554, 4.208, 25.016], [7.652, 2.701, 14.192], [3.566, 4.743, 19.371], [5.307, 8.31, 24.588], [5.116, 2.073, 20.898], [1.805, 8.313, 24.595], [10.556, 5.649, 23.491], [3.541, 8.391, 21.243], [7.057, 1.765, 24.948], [8.806, 8.31, 24.592], [5.304, 1.804, 22.996], [3.554, 0.818, 21.396], [8.808, 9.777, 23.197], [7.057, 7.015, 24.961], [10.468, 10.077, 19.325], [1.804, 3.061, 24.586], [6.972, 8.44, 21.238], [7.057, 10.893, 23.478], [1.808, 7.06, 23.01], [10.554, 9.46, 25.02], [3.554, 10.896, 23.484], [7.053, 4.207, 25.008], [8.78, 7.152, 20.891], [8.834, 8.788, 19.586], [3.083, 6.816, 18.906], [10.603, 6.489, 21.39], [3.554, 1.769, 24.952], [10.554, 10.897, 23.485], [8.83, 2.088, 20.898], [3.559, 5.65, 23.486], [11.876, 4.9, 19.349], [10.552, 1.766, 24.959], [2.978, 4.895, 14.525], [7.128, 5.89, 21.335], [5.779, 4.131, 16.716], [5.542, 6.078, 19.362], [8.925, 5.704, 19.494], [1.496, 8.328, 16.099], [10.115, 0.437, 17.371], [9.012, 4.435, 14.474], [3.62, 5.789, 21.24], [10.301, 4.638, 18.676], [0.158, 9.694, 14.212], [1.78, 2.326, 15.639], [5.89, 10.209, 16.915], [5.614, 7.209, 16.141], [6.663, 1.019, 14.178], [8.384, 9.968, 12.893], [3.268, 0.68, 17.166], [4.986, 0.863, 17.55], [1.949, 1.944, 17.409], [8.863, 5.988, 13.983], [6.266, 4.102, 15.115], [4.218, 2.443, 14.677], [10.751, 2.899, 17.754], [9.937, 7.026, 14.871], [9.24, 1.897, 17.676], [2.827, 3.11, 14.389], [1.512, 1.054, 19.061], [4.396, 5.092, 17.283], [0.84, 8.135, 14.671], [8.733, 3.281, 19.02]]}, "run_times": ["melt and quench of 2 cells with the learned potential PET-MAD, 64 runs (172 atoms): 2,081 to 5,936 s each on 4 vCPUs (AMD EPYC, Intel Xeon).", "r²SCAN relaxation, 128 runs (172 atoms): 104 to 733 s each on 16 vCPUs (AMD EPYC, Intel Xeon).", "HSE06 single point, 4 runs (172 atoms): 557 to 805 s each on 16 vCPUs (AMD EPYC)."]}